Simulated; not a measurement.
{"series": "The ions of Ti(NMe2)ₙ(OH), in the gas", "what_changes": "the number of NMe2 ligands, n", "about": "These values are gathered from the members' own records, and the series may have further members that aren't given here. A pair of members is compared in the methods that have both. The methods disagree on it if two put it in opposite orders, each by more than any stated margin, and it's otherwise too close to tell if one is within that margin. Signs are counted likewise. A percentage is null where the mean size is within the margin. Agreement between methods doesn't show that they're right.", "quantities": [{"quantity": "the vertical ionisation energy, in eV", "methods_and_checks": ["Single points in PySCF, in a triple-zeta basis with diffuse functions (quadruple zeta for CCSD(T)), on ωB97X-D3(BJ) structures, with a shared spin–orbit shift and, unless the value is vertical, zero-point energy. A member may never have been made. The check that follows covers only the members that are marked as within it. On 24 measured vertical ionisation energies of transition metals' compounds (d⁰ and d¹⁰ halides and oxides, metallocenes and two carbonyls), ωB97M-V is off by a mean of 0.22 eV (2.3%), which passes the limit of 5% that was set beforehand, as do its trends."], "members": [{"member": "Ti(OH)", "note": "The doublet of Ti(OH) lies too close to its quartet to be sure of its spin.", "ωB97M-V": 6.43, "PBE0-D3(BJ)": 6.6, "r²SCAN-D4": 6.63, "B2GP-PLYP-D3(BJ)": 6.49, "CCSD(T)": 6.55}, {"member": "Ti(NMe2)(OH)", "ωB97M-V": 6.27, "PBE0-D3(BJ)": 6.3, "r²SCAN-D4": 6.31, "B2GP-PLYP-D3(BJ)": 6.24, "CCSD(T)": 6.3}, {"member": "Ti(NMe2)2(OH)", "ωB97M-V": 6.36, "PBE0-D3(BJ)": 6.19, "r²SCAN-D4": 5.95, "B2GP-PLYP-D3(BJ)": 5.9}], "agreement": {"margin": 0.05, "all methods": {"on_each_member's_sign": {"agree": 3, "disagree": 0}, "on_each_pair's_order": {"agree": 2, "disagree": 1}}, "PBE0-D3(BJ) against ωB97M-V": {"on_each_member's_sign": {"agree": 3, "disagree": 0}, "on_each_pair's_order": {"agree": 2, "disagree": 1}, "mean_difference": 0.01, "mean_absolute_difference_as_percent_of_the_mean_size": 1.9, "mean_absolute_difference_in_changes_between_members_as_percent_of_their_mean_size": 212.5}, "r²SCAN-D4 against ωB97M-V": {"on_each_member's_sign": {"agree": 3, "disagree": 0}, "on_each_pair's_order": {"agree": 2, "disagree": 1}, "mean_difference": -0.0567, "mean_absolute_difference_as_percent_of_the_mean_size": 3.4, "mean_absolute_difference_in_changes_between_members_as_percent_of_their_mean_size": 381.2}, "B2GP-PLYP-D3(BJ) against ωB97M-V": {"on_each_member's_sign": {"agree": 3, "disagree": 0}, "on_each_pair's_order": {"agree": 2, "disagree": 1}, "mean_difference": -0.143, "mean_absolute_difference_as_percent_of_the_mean_size": 2.9, "mean_absolute_difference_in_changes_between_members_as_percent_of_their_mean_size": 325.0}, "CCSD(T) against ωB97M-V": {"on_each_member's_sign": {"agree": 2, "disagree": 0}, "on_each_pair's_order": {"agree": 1, "disagree": 0}, "mean_difference": 0.075, "mean_absolute_difference_as_percent_of_the_mean_size": 1.2, "mean_absolute_difference_in_changes_between_members_as_percent_of_their_mean_size": 56.2}}}, {"quantity": "the adiabatic ionisation energy, in eV", "methods_and_checks": ["Single points in PySCF, in a triple-zeta basis with diffuse functions (quadruple zeta for CCSD(T)), on ωB97X-D3(BJ) structures, with a shared spin–orbit shift and, unless the value is vertical, zero-point energy. A member may never have been made. Each ion has the lowest form that any start reached. Other isomers weren't searched for, and may lie lower. The check that follows covers only the members that are marked as within it. On 23 measured adiabatic ionisation energies of transition metals' compounds (small oxides, carbonyls, Cp compounds and three monofluorides), ωB97M-V is off by a mean of 0.22 eV (2.9%), which passes the limit of 5% that was set beforehand, as do its trends."], "members": [{"member": "Ti(OH)", "note": "The doublet of Ti(OH) lies too close to its quartet to be sure of its spin. In PBE0-D3(BJ) and r²SCAN-D4, Ti(OH)⁺ slid away from the electronic state that it started in.", "ωB97M-V": 6.35, "PBE0-D3(BJ)": 6.44, "r²SCAN-D4": 6.43, "B2GP-PLYP-D3(BJ)": 6.43, "CCSD(T)": 6.48}, {"member": "Ti(NMe2)(OH)", "ωB97M-V": 6.12, "PBE0-D3(BJ)": 6.14, "r²SCAN-D4": 6.14, "B2GP-PLYP-D3(BJ)": 6.09, "CCSD(T)": 6.14}, {"member": "Ti(NMe2)2(OH)", "ωB97M-V": 6.16, "PBE0-D3(BJ)": 6.02, "r²SCAN-D4": 5.82, "B2GP-PLYP-D3(BJ)": 5.78}], "agreement": {"margin": 0.05, "all methods": {"on_each_member's_sign": {"agree": 3, "disagree": 0}, "on_each_pair's_order": {"agree": 2, "disagree": 0, "too_close_to_tell": 1}}, "PBE0-D3(BJ) against ωB97M-V": {"on_each_member's_sign": {"agree": 3, "disagree": 0}, "on_each_pair's_order": {"agree": 2, "disagree": 0, "too_close_to_tell": 1}, "mean_difference": -0.01, "mean_absolute_difference_as_percent_of_the_mean_size": 1.3, "mean_absolute_difference_in_changes_between_members_as_percent_of_their_mean_size": 100.0}, "r²SCAN-D4 against ωB97M-V": {"on_each_member's_sign": {"agree": 3, "disagree": 0}, "on_each_pair's_order": {"agree": 2, "disagree": 0, "too_close_to_tell": 1}, "mean_difference": -0.08, "mean_absolute_difference_as_percent_of_the_mean_size": 2.4, "mean_absolute_difference_in_changes_between_members_as_percent_of_their_mean_size": 182.6}, "B2GP-PLYP-D3(BJ) against ωB97M-V": {"on_each_member's_sign": {"agree": 3, "disagree": 0}, "on_each_pair's_order": {"agree": 2, "disagree": 0, "too_close_to_tell": 1}, "mean_difference": -0.11, "mean_absolute_difference_as_percent_of_the_mean_size": 2.6, "mean_absolute_difference_in_changes_between_members_as_percent_of_their_mean_size": 200.0}, "CCSD(T) against ωB97M-V": {"on_each_member's_sign": {"agree": 2, "disagree": 0}, "on_each_pair's_order": {"agree": 1, "disagree": 0}, "mean_difference": 0.075, "mean_absolute_difference_as_percent_of_the_mean_size": 1.2, "mean_absolute_difference_in_changes_between_members_as_percent_of_their_mean_size": 47.8}}}, {"quantity": "the adiabatic electron affinity, in eV", "methods_and_checks": ["Single points in PySCF, in a triple-zeta basis with diffuse functions (quadruple zeta for CCSD(T)), on ωB97X-D3(BJ) structures, with a shared spin–orbit shift and, unless the value is vertical, zero-point energy. A member may never have been made. Each ion has the lowest form that any start reached. Other isomers weren't searched for, and may lie lower. The check that follows covers only the members that are marked as within it. On 36 measured adiabatic electron affinities of transition metals' compounds (mostly oxides and carbonyls, with only two halides), ωB97M-V is off by a mean of 0.20 eV (9.8%), which passes the limit of 12% that was set beforehand, as do its trends."], "members": [{"member": "Ti(OH)", "note": "The doublet of Ti(OH) lies too close to its quartet to be sure of its spin.", "ωB97M-V": 0.8, "PBE0-D3(BJ)": 0.64, "r²SCAN-D4": 0.58, "B2GP-PLYP-D3(BJ)": 0.74, "CCSD(T)": 0.92}, {"member": "Ti(NMe2)(OH)", "note": "In the reference determinant of CCSD(T), Ti(NMe2)(OH)⁻ is a mixture of spins (⟨S²⟩ is 1.08, against 0.75 for a pure doublet), which makes CCSD(T) and B2GP-PLYP-D3(BJ) less sure.", "ωB97M-V": 0.43, "PBE0-D3(BJ)": 0.28, "r²SCAN-D4": 0.23, "B2GP-PLYP-D3(BJ)": 0.24, "CCSD(T)": 0.48}, {"member": "Ti(NMe2)2(OH)", "note": "The methods disagree on the spin of Ti(NMe2)2(OH)⁻: the triplet is lower in PBE0-D3(BJ) and B2GP-PLYP-D3(BJ), by up to 0.10 eV. The relaxed Ti(NMe2)2(OH)⁻ is taken as the singlet in every method. In ωB97M-V, Ti(NMe2)2(OH)⁻ is a mixture of spins (⟨S²⟩ is 0.16, against 0.00 for a pure singlet), and no energy is corrected for that.", "ωB97M-V": 0.01, "PBE0-D3(BJ)": -0.09, "r²SCAN-D4": -0.02, "B2GP-PLYP-D3(BJ)": -0.16}], "agreement": {"margin": 0.05, "all methods": {"on_each_member's_sign": {"agree": 2, "disagree": 0, "too_close_to_tell": 1}, "on_each_pair's_order": {"agree": 3, "disagree": 0}}, "PBE0-D3(BJ) against ωB97M-V": {"on_each_member's_sign": {"agree": 2, "disagree": 0, "too_close_to_tell": 1}, "on_each_pair's_order": {"agree": 3, "disagree": 0}, "mean_difference": -0.137, "mean_absolute_difference_as_percent_of_the_mean_size": 33.1, "mean_absolute_difference_in_changes_between_members_as_percent_of_their_mean_size": 7.6}, "r²SCAN-D4 against ωB97M-V": {"on_each_member's_sign": {"agree": 2, "disagree": 0, "too_close_to_tell": 1}, "on_each_pair's_order": {"agree": 3, "disagree": 0}, "mean_difference": -0.15, "mean_absolute_difference_as_percent_of_the_mean_size": 36.3, "mean_absolute_difference_in_changes_between_members_as_percent_of_their_mean_size": 24.1}, "B2GP-PLYP-D3(BJ) against ωB97M-V": {"on_each_member's_sign": {"agree": 2, "disagree": 0, "too_close_to_tell": 1}, "on_each_pair's_order": {"agree": 3, "disagree": 0}, "mean_difference": -0.14, "mean_absolute_difference_as_percent_of_the_mean_size": 33.9, "mean_absolute_difference_in_changes_between_members_as_percent_of_their_mean_size": 16.5}, "CCSD(T) against ωB97M-V": {"on_each_member's_sign": {"agree": 2, "disagree": 0}, "on_each_pair's_order": {"agree": 1, "disagree": 0}, "mean_difference": 0.085, "mean_absolute_difference_as_percent_of_the_mean_size": 13.8, "mean_absolute_difference_in_changes_between_members_as_percent_of_their_mean_size": 18.9}}}, {"quantity": "the peak of the total cross section for ionisation by electrons, in Å²", "methods_and_checks": ["The binary-encounter-Bethe (BEB) model, on PySCF's Hartree–Fock orbitals with its threshold moved to DFT's ionisation energy, or on G₀W₀'s levels from ωB97X-D3(BJ). Both have core potentials beyond Ne. On 1 measured peak cross section of a transition metal's compound, BEB on Hartree–Fock's levels is off by 0.30 Å² (2.0%), but that is too few to judge."], "members": [{"member": "Ti(OH)", "note": "The doublet of Ti(OH) lies too close to its quartet to be sure of its spin.", "BEB on Hartree–Fock's levels": 6.28, "BEB on G₀W₀'s levels": 7.4}, {"member": "Ti(NMe2)(OH)", "BEB on Hartree–Fock's levels": 13.5, "BEB on G₀W₀'s levels": 15.6}, {"member": "Ti(NMe2)2(OH)", "BEB on Hartree–Fock's levels": 20.9, "BEB on G₀W₀'s levels": 24.1}], "agreement": {"BEB on G₀W₀'s levels against BEB on Hartree–Fock's levels": {"on_each_member's_sign": {"agree": 3, "disagree": 0}, "on_each_pair's_order": {"agree": 3, "disagree": 0}, "mean_difference": 2.14, "mean_absolute_difference_as_percent_of_the_mean_size": 15.8, "mean_absolute_difference_in_changes_between_members_as_percent_of_their_mean_size": 14.2}}}, {"quantity": "the mean static electronic polarisability, in Å³", "methods_and_checks": ["ωB97M-V without its VV10 term, in PySCF, with all electrons in x2c-TZVPPall and diffuse functions. The polarisability is the electronic part alone, from the dipole in small static fields. The check that follows covers only the members that are marked as within it. On 16 measured polarisabilities (of hydrides, halides, three metallocenes and OsO4), ωB97M-V is off by a mean of 0.31 Å³ (3.6%), which passes the limit of 6% that was set beforehand, as do its trends."], "members": [{"member": "Ti(OH)", "note": "The doublet of Ti(OH) lies too close to its quartet to be sure of its spin.", "ωB97M-V": 14.9}, {"member": "Ti(NMe2)(OH)", "ωB97M-V": 14.1}, {"member": "Ti(NMe2)2(OH)", "ωB97M-V": 17.3}]}]}